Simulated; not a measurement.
{"material": "amorphous La₂Hf₂O₇", "defect": "Pb in place of Hf", "method": "These results are calculated by density functional theory, in the hybrid HSE06 unless a key names another functional. The film is modelled by 6 periodic cells, with no surface, which were chosen from 8 for a low energy and a wide gap. First the learned potential PET-MAD-S 1.6 quenched them from the melt at about 80 K/ps, with springs to keep hot anions from pairing. r²SCAN then aged each by keeping whichever of over 100 local disturbances lowered it, and r²SCAN+rVV10 relaxed it to zero stress. Plain r²SCAN then relaxed its atoms once more. Each site is a random Hf atom of a cell. The film only relaxes about the defect, and isn't melted or annealed with it, so an impurity that was there during growth may be bonded otherwise. Our plane-wave PAW DFT code relaxed each charge at fixed volume and spin, first in r²SCAN (500 eV) from distorted starts and from the neighbouring charges' structures, and then in HSE06 (450 eV) from the best of those, at Γ. Spin–orbit coupling and zero-point motion are left out. Charged cells have Kumagai and Oba's correction, and vertical levels that of Gake et al., both in our own code, with the film's dielectric constants from perturbation theory in r²SCAN, at Γ in one to three of its cells.", "known_error": "In our tests, mostly on vacancies, H and main-group guests in oxides and nitrides, a site's thermodynamic level in HSE06 moved by 0.05 eV in VASP at the same structures (root mean square), by 0.2 in a cell four times as large, and by 0.2 with 60% more starts, which moved a mean of six sites by 0.1. Most hardly moved, and a few by 1 eV or more. Those starts moved HSE06's vertical levels by 0.4 eV, and formation energies in both HSE06 and r²SCAN by 0.2, apart from two sites in Si₃N₄. Where we compared them, HSE06's gaps of such cells lay from about 1.5 eV under measured ones (SiO₂ and AlN) to about 1 over (Nb₂O₅), so whether a level near an edge is in a real film's gap isn't settled.", "check_against_measurements": "In HSE06, eleven vertical levels in amorphous oxides were 0.9 eV from measured absorption, photoemission and detrapping energies (root mean square), which misses our bar of 0.6, though an absorption also has the attraction that these leave out. The error in a change was 1.2 eV, against 2.1 for predicting none. HSE06's thermodynamic levels in two silicate glasses failed against redox potentials in melts: under 80% of pairs were in order, and changes were worse than predicting none. A melt compensates each charge and these cells don't, and the errors follow the defect's charge, by about 1 eV for each unit.", "definitions": "A level is the Fermi level at which two relaxed charges are equal in energy, whatever barrier lies between them. A vertical level keeps the atoms of its first charge, and has no attraction between electron and hole. Each method's edges are its own highest filled and lowest empty levels of the same cell with nothing added. They can be tail states, and they and the film's own traps can lie on the miscoordinated atoms that a fast quench leaves. U is the level at which a charge gains an electron less that at which it loses one. It is given only at sites where every carrier is on or beside the defect, and the spin on the Pb changes in both steps with no bond between anions made or broken, so its mean needn't be the difference of the mean levels. A carrier counts as spread if under about half of it lies in a sphere of 15 atoms' volume. So small a cell can't hold a shallow, hydrogen-like state. A state with no unpaired electron is spin-restricted. Each method has its own state of each charge, which is the lowest that it found, except that one with a spread carrier has to be 0.7 eV lower to count, and one with a carrier trapped elsewhere 0.5 eV. Charges that weren't tried can be lower, as the film itself can trap further carriers. A bond is any contact within 0.45 Å of the covalent radii's sum that no third atom bridges at over 80°. Formation energies have the Fermi level at the method's own valence edge, and exchange atoms with fcc Pb and hcp Hf. They leave out what the glass itself gained, where undoing the defect shows a gain. If the Pb held all the change, its formal valence would be the charge plus 4. An atom's spin or share is that in its Voronoi cell.", "charges_tried": ["+1", "0", "−1", "−2"], "site": "4 of 6", "place_angstrom": [5.0, 4.72, 8.55], "bonds_of_the_Hf_that_was_there_in_r2scan": "O at 1.96, O at 2.04, O at 2.10, O at 2.11, O at 2.21, O at 2.23 Å", "the_host_cells_atoms_by_number_of_bonds_in_r2scan": {"Hf": {"5": 1, "6": 17, "7": 2}, "La": {"6": 4, "7": 8, "8": 8}, "O": {"3": 20, "4": 45, "5": 5}}, "structure_before_relaxing_made_from_the_r2scan_host": {"lattice_angstrom": [[12.115, -0.033, -0.214], [-0.045, 11.335, 0.431], [-0.214, 0.438, 11.78]], "positions_angstrom": {"Hf1": [11.78, 10.47, 8.44], "Hf2": [11.48, 3.93, 7.73], "Hf3": [9.58, 3.86, 5.01], "Hf4": [0.79, 9.04, 11.22], "Hf5": [2.85, 4.09, 6.02], "Hf6": [7.45, 6.61, 6.14], "Hf7": [3.9, 0.92, 6.34], "Hf8": [0.33, 4.53, 2.94], "Hf9": [9.49, 1.21, 7.01], "Hf10": [3.72, 2.42, 3.08], "Hf11": [0.78, 6.91, 5.06], "Hf12": [2.95, 10.09, 8.84], "Hf13": [10.8, 7.06, 7.2], "Hf14": [3.25, 10.85, 0.73], "Hf15": [1.59, 2.28, 0.96], "Hf16": [5.7, 8.06, 9.37], "Hf17": [6.61, 2.56, 7.28], "Hf18": [8.45, 10.87, 1.61], "Hf19": [7.06, 6.31, 0.39], "La20": [6.86, 10.0, 6.96], "La21": [9.32, 9.34, 10.6], "La22": [10.02, 10.01, 4.84], "La23": [6.19, 8.54, 3.3], "La24": [4.07, 7.78, 6.28], "La25": [6.25, 0.02, 9.93], "La26": [6.33, 4.81, 3.33], "La27": [10.46, 1.84, 10.33], "La28": [0.29, 1.5, 4.88], "La29": [9.88, 6.97, 2.95], "La30": [3.67, 7.39, 0.85], "La31": [7.24, 1.2, 3.9], "La32": [8.31, 4.99, 9.38], "La33": [9.49, 2.85, 1.51], "La34": [5.47, 3.1, 11.91], "La35": [1.91, 6.31, 9.0], "La36": [11.8, 10.57, 1.74], "La37": [2.81, 10.19, 4.06], "La38": [11.21, 5.88, 11.34], "La39": [2.29, 2.3, 9.07], "O40": [7.58, 1.0, 8.11], "O41": [5.24, 6.16, 1.79], "O42": [2.29, 2.12, 6.02], "O43": [8.21, 2.67, 5.99], "O44": [6.75, 4.71, 7.19], "O45": [4.05, 3.92, 4.35], "O46": [6.97, 4.8, 12.55], "O47": [9.63, 3.07, 8.34], "O48": [9.87, 9.27, 2.55], "O49": [8.52, 11.35, 6.06], "O50": [7.59, 1.73, 12.24], "O51": [6.16, 7.61, 7.41], "O52": [1.59, 9.38, 1.24], "O53": [10.88, 2.55, 6.19], "O54": [3.54, 2.99, 1.12], "O55": [4.48, 3.05, 7.15], "O56": [9.78, 11.3, 12.07], "O57": [3.11, 10.34, 6.75], "O58": [7.2, 10.55, 3.19], "O59": [10.81, 5.15, 6.13], "O60": [11.02, 7.76, 5.17], "O61": [11.36, 5.74, 8.77], "O62": [7.73, 6.93, 2.14], "O63": [3.67, 7.91, 8.76], "O64": [8.89, 6.51, 7.61], "O65": [11.16, 8.19, 11.64], "O66": [5.08, 9.94, 8.79], "O67": [8.05, 8.41, 5.41], "O68": [10.08, 0.16, 8.59], "O69": [0.92, 4.24, 1.02], "O70": [11.79, 10.57, 10.49], "O71": [5.17, 9.45, 5.15], "O72": [1.14, 8.99, 9.14], "O73": [6.03, 5.98, 9.76], "O74": [3.68, 5.57, 7.15], "O75": [4.15, 9.44, 2.09], "O76": [1.37, 4.11, 7.54], "O77": [9.55, 0.65, 2.72], "O78": [3.93, 0.82, 4.26], "O79": [6.22, 3.16, 9.29], "O80": [11.11, 11.31, 6.64], "O81": [1.38, 11.53, 8.6], "O82": [5.44, 8.06, 11.37], "O83": [8.5, 6.93, 11.04], "O84": [0.31, 10.76, 4.24], "O85": [9.7, 4.05, 11.02], "O86": [10.61, 5.0, 1.75], "O87": [2.54, 0.59, 1.94], "O88": [2.93, 9.93, 10.95], "O89": [0.16, 6.55, 3.17], "O90": [1.44, 4.99, 4.81], "O91": [0.82, 7.02, 7.06], "O92": [1.57, 7.12, 11.24], "O93": [8.52, 5.58, 4.7], "O94": [7.6, 9.7, 0.21], "O95": [7.38, 9.25, 9.27], "O96": [3.92, 0.7, 8.39], "O97": [11.09, 3.34, 3.69], "O98": [11.78, 1.6, 0.8], "O99": [5.69, 2.5, 2.6], "O100": [1.88, 1.43, 11.23], "O101": [4.89, 11.77, 0.14], "O102": [10.6, 8.78, 8.16], "O103": [5.83, 6.6, 4.84], "O104": [2.37, 7.94, 4.63], "O105": [1.59, 2.78, 3.08], "O106": [3.48, 4.38, 9.75], "O107": [12.21, 2.99, 9.39], "O108": [5.9, 1.05, 6.05], "O109": [8.31, 3.3, 3.45], "Pb110": [5.0, 4.72, 8.55]}}, "gap_in_hse06_ev": 5.4, "gap_in_r2scan_ev": 4.3, "levels": [{"charges": "+1/0", "above_valence_edge_in_hse06_ev": 0.87, "below_conduction_edge_in_hse06_ev": 4.53, "above_valence_edge_in_r2scan_ev": 0.22, "notes_on_hse06": ["Here a carrier lies mainly on the film's atoms beyond the defect's first neighbours at charge +1, in a trap that the film has anyway or that the defect made."]}, {"charges": "0/−1", "above_valence_edge_in_hse06_ev": 2.58, "below_conduction_edge_in_hse06_ev": 2.82, "above_valence_edge_in_r2scan_ev": 1.74}, {"charges": "−1/−2", "above_valence_edge_in_hse06_ev": 2.02, "below_conduction_edge_in_hse06_ev": 3.38, "above_valence_edge_in_r2scan_ev": 1.32}, {"charges": "0/−2", "above_valence_edge_in_hse06_ev": 2.3, "below_conduction_edge_in_hse06_ev": 3.1, "above_valence_edge_in_r2scan_ev": 1.53}], "vertical_levels": [{"from_charge": "0", "to_charge": "−1", "above_valence_edge_in_hse06_ev": 4.17, "below_conduction_edge_in_hse06_ev": 1.23}, {"from_charge": "−1", "to_charge": "0", "above_valence_edge_in_hse06_ev": 1.07, "below_conduction_edge_in_hse06_ev": 4.33}, {"from_charge": "−1", "to_charge": "−2", "above_valence_edge_in_hse06_ev": 3.24, "below_conduction_edge_in_hse06_ev": 2.16}, {"from_charge": "−2", "to_charge": "−1", "above_valence_edge_in_hse06_ev": 0.96, "below_conduction_edge_in_hse06_ev": 4.44}], "u_by_charge_in_hse06_ev": {"−1": -0.56}, "states_in_hse06": [{"charge": "+1", "unpaired_electrons": 1, "carriers": "some trapped elsewhere in the film", "lowest_of_the_charges_tried_at_fermi_levels": "below 0.87 eV", "formation_energy_in_r2scan_ev": 8.07, "correction_included_in_hse06_ev": 0.02, "bonds_of_the_added_Pb": "O at 2.03, O at 2.15, O at 2.16, O at 2.20, O at 2.24, O at 2.39 Å", "atoms_with_most_spin": [{"atom": "O94", "spin": 0.69, "from_the_added_atom_angstrom": 6.9, "bonds": "Hf at 2.14, La at 2.50, La at 2.53 Å"}, {"atom": "O56", "spin": 0.28, "from_the_added_atom_angstrom": 7.4, "bonds": "Hf at 2.07, La at 2.45, La at 2.45, La at 2.49 Å"}], "other_minima": [{"uncorrected_energy_over_this_in_hse06_ev": 0.94, "unpaired_electrons": 1, "carriers": "on or beside the defect"}, {"uncorrected_energy_over_this_in_hse06_ev": 1.02, "unpaired_electrons": 1, "carriers": "on or beside the defect"}], "unpaired_electrons_tried_in_either_method": [1], "starts": {"HSE06": 3, "r²SCAN": 15}, "largest_force_ev_per_angstrom": 0.048, "relaxed_positions_of_atoms_that_moved_over_0.15_angstrom": {"Hf18": [8.49, 10.96, 1.77], "La21": [9.39, 9.24, 10.47], "O56": [9.6, 11.17, 11.97], "O73": [6.13, 6.04, 9.91], "O82": [5.6, 8.2, 11.41], "O94": [7.79, 9.72, 0.18], "O98": [11.79, 1.45, 0.73], "O107": [12.18, 2.84, 9.32]}}, {"charge": "0", "unpaired_electrons": 0, "lowest_of_the_charges_tried_at_fermi_levels": "above 0.87 eV and below 2.30 eV", "formation_energy_in_r2scan_ev": 8.29, "bonds_of_the_added_Pb": "O at 2.04, O at 2.15, O at 2.15, O at 2.20, O at 2.23, O at 2.37 Å", "unpaired_electrons_tried_in_either_method": [0], "starts": {"HSE06": 1, "r²SCAN": 9}, "largest_force_ev_per_angstrom": 0.014, "relaxed_positions_of_atoms_that_moved_over_0.15_angstrom": {"O73": [6.14, 6.03, 9.87]}}, {"charge": "−1", "unpaired_electrons": 1, "carriers": "on or beside the defect", "formation_energy_in_r2scan_ev": 10.03, "correction_included_in_hse06_ev": 0.09, "bonds_of_the_added_Pb": "O at 2.15, O at 2.31, O at 2.33, O at 2.35, O at 2.43 Å", "atoms_with_most_spin": [{"atom": "O106", "spin": 0.28, "from_the_added_atom_angstrom": 2.2, "bonds": "Pb at 2.15, La at 2.43, La at 2.48 Å"}, {"atom": "Pb110", "spin": 0.25}, {"atom": "O44", "spin": 0.16, "from_the_added_atom_angstrom": 2.3, "bonds": "Hf at 2.13, Hf at 2.27, Pb at 2.35, La at 2.67 Å"}, {"atom": "O73", "spin": 0.1, "from_the_added_atom_angstrom": 2.3, "bonds": "Hf at 2.14, Hf at 2.27, Pb at 2.31, La at 2.45 Å"}], "unpaired_electrons_tried_in_either_method": [1], "starts": {"HSE06": 1, "r²SCAN": 13}, "largest_force_ev_per_angstrom": 0.01, "relaxed_positions_of_atoms_that_moved_over_0.15_angstrom": {"Hf5": [2.8, 4.05, 5.88], "La31": [6.99, 1.14, 3.95], "La36": [11.82, 10.69, 1.83], "O42": [2.49, 1.99, 5.31], "O50": [7.57, 1.74, 12.52], "O53": [10.74, 2.51, 6.14], "O55": [4.37, 2.96, 7.0], "O58": [7.38, 10.47, 3.32], "O73": [6.24, 6.1, 10.07], "O74": [3.31, 5.62, 6.96], "O76": [1.24, 3.57, 7.19], "O77": [9.84, 0.57, 2.66], "O78": [4.36, 0.71, 4.13], "O81": [1.38, 11.56, 8.42], "O82": [5.48, 8.2, 11.42], "O83": [8.63, 6.92, 11.15], "O92": [1.67, 7.25, 11.23], "O106": [3.13, 4.43, 9.78], "O109": [8.25, 3.16, 3.49], "Pb110": [4.91, 4.87, 8.64]}}, {"charge": "−2", "unpaired_electrons": 0, "carriers": "on or beside the defect", "lowest_of_the_charges_tried_at_fermi_levels": "above 2.30 eV", "formation_energy_in_r2scan_ev": 11.35, "correction_included_in_hse06_ev": 0.32, "bonds_of_the_added_Pb": "O at 2.25, O at 2.45, O at 2.48, O at 2.53 Å", "unpaired_electrons_tried_in_either_method": [0, 2], "starts": {"HSE06": 1, "r²SCAN": 19}, "largest_force_ev_per_angstrom": 0.046, "relaxed_positions_of_atoms_that_moved_over_0.15_angstrom": {"Hf3": [9.45, 3.79, 5.0], "Hf5": [2.77, 4.04, 5.85], "Hf15": [1.6, 2.47, 0.9], "La31": [6.98, 1.15, 3.97], "La35": [1.81, 6.42, 9.05], "La36": [11.83, 10.74, 1.84], "La38": [11.02, 5.96, 11.33], "O42": [2.51, 1.96, 5.26], "O43": [8.08, 2.57, 5.99], "O44": [6.93, 4.63, 7.14], "O45": [4.01, 4.01, 4.22], "O46": [6.97, 4.85, 12.7], "O50": [7.58, 1.75, 12.49], "O53": [10.71, 2.5, 6.13], "O55": [4.35, 2.98, 6.97], "O58": [7.37, 10.49, 3.31], "O65": [11.22, 8.27, 11.5], "O69": [0.84, 4.37, 0.94], "O70": [11.89, 10.73, 10.4], "O73": [6.33, 6.16, 10.15], "O74": [3.15, 5.66, 6.88], "O76": [1.18, 3.49, 7.11], "O77": [9.84, 0.58, 2.65], "O78": [4.39, 0.71, 4.13], "O81": [1.38, 11.55, 8.35], "O82": [5.47, 8.24, 11.43], "O83": [8.68, 7.0, 11.25], "O88": [2.94, 10.08, 10.92], "O90": [1.33, 4.98, 4.71], "O92": [1.7, 7.3, 11.25], "O105": [1.49, 2.86, 2.95], "O106": [2.91, 4.41, 9.77], "O109": [8.23, 3.17, 3.47], "Pb110": [4.79, 4.92, 8.65]}}]}